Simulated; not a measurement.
{"series": "Guests in CoTi, on the Ti site", "what_changes": "the guest", "about": "These values are gathered from the members' own records, and the series may have further members that aren't given here. A pair of members is compared in the methods that have both. The methods disagree on it if two put it in opposite orders, each by more than any stated margin, and it's otherwise too close to tell if one is within that margin. Signs are counted likewise. A percentage is null where the mean size is within the margin. Agreement between methods doesn't show that they're right.", "quantities": [{"quantity": "the solution energy from the guest's element, with the replaced atom going to its own pure element, in eV", "methods_and_checks": ["The other methods are single points. These solution energies haven't been checked against measurements."]}, {"quantity": "the migration barrier of the guest and a vacancy as a pair, along the easiest direction, in eV"}, {"quantity": "the activation energy at a fixed concentration of vacancies, in eV", "methods_and_checks": ["The other methods are single points. In compounds, activation energies were on average 51% off the measured ones, and 9 of 10 were too high. That misses our mark for the values."]}, {"quantity": "the binding energy of the lowest pair of the guest and a vacancy, positive where they attract, in eV"}]}